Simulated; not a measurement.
{"material": "amorphous Zn₃₇Sn₃₄Ga₂₉ oxide", "family": "amorphous oxide semiconductors", "design": {"base": "Zn", "second": "Ga", "second_percent": 29, "third": "Sn", "third_percent": 34, "fourth": null, "fourth_percent": 0}, "nominal_atomic_percent": {"Ga": 11.67, "O": 59.76, "Sn": 13.68, "Zn": 14.89}, "method": "One cell of this glass, which learned potentials quenched from the melt and DFT then relaxed. One cell's values scatter about the glass's. Springs kept the hot anions from pairing. So fast a quench leaves more disorder than a real glass has, and the composition may really crystallise or unmix. VASP then calculated the cells in r²SCAN+rVV10 at one k-point, without spin. A cell counts as relaxed if no force is over 0.15 eV/Å. A learned potential proposes how the ions follow a strain or a field, and directions in which it slides are pinned. That can leave one cell's modulus a fifth too high. The moduli are Voigt's averages, an upper bound. Neighbours are counted within 1.32 times the cation's usual distance to its three nearest anions, and their means are over the cations. The mean bond length averages each kind of bond's median. The formation energy is from the elements' crystals and molecules, whose runs had their own cutoff and k-meshes, with no correction. The electrons' responses are plain r²SCAN's. ε∞ is from our DFT code, by perturbation theory on a 3×3×3 mesh, with the cells as VASP had relaxed them. The ions' part of κ is VASP's, with Born charges from a finite field at one k-point. The spectrum is VASP's, of independent electrons on a 3×3×3 mesh, with the empty bands raised by HSE06's shift. Tauc's line is fitted where α is 30,000 to 200,000 per cm, and no gap is given where it ends well below the cells' lowest transitions. The index is at 633 nm, from our DFT code's ε∞, with that spectrum's dispersion.", "check_against_measurements": {"summary": "Against measurements on dense films and bulk glasses of oxides and oxynitrides, this method's mean error, and its root-mean-square error in a change, were: density 1% low and 5% (45 cases); Young's modulus 18% low and 21% (29 cases); index 1% high and 3% (34 cases); dielectric constant κ 3% low and 37% (76 cases); Tauc gap 13% low and 23% (31 cases, and 1 with no value). Over amorphous materials of all sorts, they were 1% high and 2% for 50 bond lengths, and 1% high and 13% for 53 coordination numbers. No formation energy or thermal conductivity was compared. Those cases had ε∞ from VASP's finite field at one k-point, so the index and κ with our DFT code's ε∞ haven't been compared with measurements.", "properties": {"density": {"bar": "met", "least_change_taken_as_resolved": "12%"}, "Young's modulus": {"bar": "missed, with an error in a change of 21% (23% among films), against a bar of 11% and 64% for predicting no change", "least_change_taken_as_resolved": "26%"}, "refractive index": {"bar": "missed, with an error in a change of 4.1% among films, against a bar of 3.5% and 19% for predicting no change", "least_change_taken_as_resolved": "7%"}, "dielectric constant κ": {"bar": "missed, with an error in a change of 37% (45% among films), against a bar of 15% and 90% for predicting no change", "least_change_taken_as_resolved": "57%"}, "mean bond length": {"bar": "missed, with an error in a change of 2.7% among films, against a bar of 2% and 22% for predicting no change", "least_change_taken_as_resolved": "4%"}, "mean coordination number": {"bar": "missed, with an error in a change of 13% (15% among films), against a bar of 10% and 69% for predicting no change", "least_change_taken_as_resolved": "17%"}}}, "atoms_in_the_cell": {"Ga": 12, "O": 61, "Sn": 14, "Zn": 15}, "density_g_per_cm3": 5.982, "youngs_modulus_gpa": 122.469, "mean_coordination": 5.024, "mean_bond_length_angstrom": 2.004, "formation_energy_ev_per_atom": -1.772, "static_dielectric_constant": 14.041, "refractive_index": 2.081, "bulk_modulus_gpa": 114.417, "shear_modulus_gpa": 46.333, "electronic_dielectric_constant": 4.12, "hse06_gap_between_levels_at_gamma_ev": 2.26, "failures": [], "structure_from_the_learned_potential": {"cubic_cell_side_angstrom": 10.753, "positions_angstrom": {"Ga": [[9.714, 6.899, 3.606], [3.539, 5.38, 4.519], [0.312, 9.784, 4.207], [4.303, 8.738, 3.461], [2.098, 4.3, 2.337], [2.754, 5.202, 9.945], [0.438, 1.506, 6.54], [6.271, 2.229, 9.956], [3.941, 7.542, 5.992], [7.298, 7.352, 9.606], [3.724, 0.249, 9.193], [3.115, 8.328, 8.795]], "O": [[6.658, 1.148, 3.858], [8.975, 6.169, 2.048], [8.415, 9.014, 1.154], [9.833, 7.107, 7.548], [9.888, 9.61, 8.975], [0.631, 5.738, 9.845], [4.841, 3.063, 6.819], [7.705, 1.128, 9.134], [6.374, 3.513, 0.675], [9.329, 4.139, 7.659], [1.281, 4.86, 6.867], [3.804, 10.541, 2.491], [3.894, 9.406, 10.175], [7.971, 7.543, 3.906], [2.381, 10.153, 8.046], [4.811, 0.233, 7.551], [4.905, 7.153, 4.435], [2.108, 0.651, 10.435], [9.608, 3.528, 0.391], [2.246, 3.968, 4.23], [6.924, 6.332, 8.215], [3.941, 1.314, 4.793], [4.094, 5.464, 6.321], [4.525, 1.721, 9.945], [7.495, 2.323, 5.918], [4.2, 4.723, 8.766], [9.923, 0.441, 0.426], [6.409, 5.709, 2.488], [1.51, 2.509, 2.055], [3.117, 6.944, 10.133], [5.231, 4.064, 4.084], [2.243, 1.968, 6.935], [3.556, 5.515, 2.665], [3.276, 8.174, 2.01], [0.127, 8.21, 3.044], [3.712, 9.304, 5.166], [1.56, 7.631, 8.055], [6.214, 7.22, 0.334], [10.267, 5.902, 5.005], [9.042, 2.486, 2.842], [7.456, 9.311, 6.299], [1.151, 10.58, 2.594], [2.005, 3.606, 9.199], [10.575, 1.92, 8.344], [4.379, 2.242, 2.255], [3.263, 4.161, 0.699], [6.079, 9.244, 2.839], [6.876, 3.389, 8.6], [6.804, 0.77, 0.67], [9.413, 0.683, 6.493], [9.025, 6.853, 10.195], [0.81, 8.475, 0.316], [1.439, 0.389, 5.101], [10.443, 2.572, 5.207], [9.267, 10.432, 3.866], [0.812, 5.553, 1.939], [7.1, 9.131, 9.224], [0.009, 8.8, 5.75], [2.341, 6.914, 5.132], [7.064, 5.083, 5.983], [4.519, 8.066, 7.622]], "Sn": [[2.54, 1.241, 3.282], [2.989, 3.814, 7.342], [8.523, 2.328, 7.749], [8.815, 1.511, 4.57], [10.055, 5.419, 0.56], [7.31, 7.489, 1.969], [10.712, 7.728, 9.333], [5.821, 4.808, 7.566], [5.634, 0.559, 2.227], [5.032, 4.251, 1.996], [5.623, 2.421, 5.115], [3.195, 0.144, 6.323], [0.72, 6.966, 6.316], [8.23, 10.35, 10.348]], "Zn": [[10.316, 9.525, 1.533], [9.26, 9.441, 6.973], [2.437, 9.864, 0.93], [10.435, 1.974, 1.517], [0.227, 4.041, 8.545], [6.044, 9.464, 7.538], [2.824, 2.418, 10.706], [8.528, 5.788, 7.049], [8.0, 3.254, 1.52], [4.421, 7.755, 0.499], [7.57, 9.396, 4.439], [6.474, 5.924, 4.427], [0.516, 4.237, 5.078], [0.41, 0.432, 9.502], [1.573, 7.342, 1.887]]}}, "structure_relaxed_by_dft": {"cubic_cell_side_angstrom": 10.734, "positions_angstrom": {"Ga": [[9.7, 6.864, 3.589], [3.548, 5.349, 4.524], [0.318, 9.758, 4.192], [4.295, 8.726, 3.472], [2.084, 4.296, 2.34], [2.738, 5.201, 9.936], [0.437, 1.488, 6.525], [6.261, 2.238, 9.933], [3.935, 7.519, 5.998], [7.283, 7.338, 9.58], [3.711, 0.263, 9.192], [3.117, 8.319, 8.798]], "O": [[6.649, 1.152, 3.841], [8.943, 6.149, 2.031], [8.397, 8.99, 1.14], [9.815, 7.096, 7.529], [9.869, 9.591, 8.948], [0.638, 5.724, 9.829], [4.831, 3.057, 6.819], [7.685, 1.123, 9.102], [6.356, 3.533, 0.659], [9.331, 4.121, 7.603], [1.293, 4.851, 6.859], [3.796, 10.539, 2.51], [3.909, 9.408, 10.182], [7.958, 7.521, 3.905], [2.368, 10.13, 8.041], [4.806, 0.244, 7.547], [4.915, 7.15, 4.438], [2.102, 0.649, 10.422], [9.58, 3.513, 0.364], [2.254, 3.908, 4.227], [6.915, 6.33, 8.175], [3.942, 1.317, 4.797], [4.092, 5.466, 6.332], [4.504, 1.753, 9.921], [7.483, 2.312, 5.907], [4.198, 4.722, 8.77], [9.903, 0.439, 0.417], [6.388, 5.703, 2.481], [1.506, 2.5, 2.029], [3.111, 6.945, 10.142], [5.203, 4.058, 4.08], [2.246, 1.961, 6.926], [3.532, 5.527, 2.674], [3.261, 8.172, 2.021], [0.13, 8.184, 3.031], [3.697, 9.287, 5.179], [1.569, 7.602, 8.04], [6.196, 7.195, 0.326], [10.251, 5.873, 4.999], [9.021, 2.486, 2.828], [7.43, 9.301, 6.275], [1.157, 10.566, 2.59], [1.998, 3.586, 9.199], [10.553, 1.909, 8.327], [4.378, 2.25, 2.246], [3.256, 4.17, 0.71], [6.074, 9.229, 2.823], [6.881, 3.401, 8.584], [6.789, 0.777, 0.655], [9.39, 0.668, 6.464], [9.011, 6.83, 10.164], [0.804, 8.461, 0.309], [1.44, 0.381, 5.1], [10.446, 2.541, 5.159], [9.254, 10.405, 3.835], [0.785, 5.535, 1.938], [7.086, 9.121, 9.206], [0.024, 8.779, 5.742], [2.339, 6.888, 5.11], [7.052, 5.048, 5.958], [4.528, 8.05, 7.628]], "Sn": [[2.532, 1.263, 3.295], [2.986, 3.799, 7.356], [8.511, 2.322, 7.729], [8.796, 1.499, 4.549], [10.025, 5.404, 0.547], [7.289, 7.48, 1.962], [10.694, 7.717, 9.31], [5.811, 4.805, 7.552], [5.622, 0.565, 2.213], [5.013, 4.262, 1.991], [5.617, 2.423, 5.114], [3.194, 0.147, 6.323], [0.726, 6.945, 6.303], [8.217, 10.338, 10.322]], "Zn": [[10.289, 9.511, 1.536], [9.237, 9.405, 6.952], [2.422, 9.854, 0.952], [10.412, 1.97, 1.498], [0.221, 4.031, 8.542], [6.032, 9.444, 7.533], [2.806, 2.412, 10.729], [8.518, 5.773, 7.011], [7.973, 3.261, 1.518], [4.422, 7.767, 0.52], [7.543, 9.384, 4.416], [6.491, 5.942, 4.426], [0.515, 4.215, 5.082], [0.418, 0.419, 9.471], [1.576, 7.318, 1.87]]}}, "run_times": ["r²SCAN response to a field in our DFT code, 4 runs (102 to 104 atoms): 27 to 35 s each on one H100."]}